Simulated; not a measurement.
{"formula": "USe2Cl", "space_group": "Cmcm", "property": "orbital make-up of the electronic states", "method": {"name": "r²SCAN+rVV10, with Löwdin's projections of the states", "program": "our DFT code", "known_error": "In our tests on 61 crystals, our DFT code and VASP agreed within 0.05 eV on a centre and 1 point on a share nine times in ten, but another choice of orbitals often changes a share by 10 to 60% of itself, and typically moves a centre by 0.1 eV, or by 0.3 for an early metal's d and 0.7 for a metal's p."}, "notes": ["Our DFT code projects the states on free atoms' orbitals, made orthogonal by Löwdin's method, and our own script averages over energy, so counts and shares are approximate.", "A shell's centre is the mean energy of the middle 80% of its filled states, over all its element's atoms, and its marks are the means around their 10% and 90% points. Its count includes its share of the bonds, so a formally empty shell has one too.", "Energies are from the Fermi level, and states are counted down to −12 eV, or −17 for U 6d, Se 4p and Cl 3p. A shell may have gaps between its marks, so its centre is a mean and needn't be a level. Weight in a distant band can pull a mark far out, and the centre too.", "In reality the 5f states of U are much changed by spin–orbit coupling and by correlation, which are left out, so their figures are only a rough guide.", "Densities of states are of both spins, and are converged to about 5%, except beside narrow peaks and in dips. Those at the Fermi level are averaged over about 0.1 eV, so beside a steep edge they take in its tail.", "The rest of the states lies in shells that aren't named, such as most elements' outer s, or in no orbital, as between the atoms. Most metals' empty p shells aren't projected on, so their neighbours' counts and shares take in part of that weight.", "The d shell of U is wide enough to take in part of the neighbours' states, so its weight in the filled states and at the Fermi level can be too high.", "These states are calculated without spin–orbit coupling, which would split Se 4p.", "The remaining notes are on the crystal's structure and ground state.", "A partly filled 5f shell has several states in r²SCAN, and a calculation can end in one that is up to 0.1 eV per atom above the lowest, with another gap and another ranking of the magnetic orders.", "The ground state's moments on uranium are the spins alone, without the orbital moments that spin–orbit coupling brings. The real moments on uranium, and their order, may be quite different, or they may vanish.", "r²SCAN puts the filled 5f levels of uranium too high and the empty ones too low, which can close a gap.", "r²SCAN+rVV10 can give a metal moments that are too large, or that the real one lacks, and can choose the wrong order."], "caution": "The crystal's structure or ground state is in some doubt; see the notes after the results.", "structure": {"cell": {"a": 3.834, "b": 12.4, "c": 8.538}, "sites": [["U", "4c", 0, 0.2456, 0.25], ["Se", "8f", 0, 0.1443, 0.5659], ["Cl", "4c", 0, 0.5903, 0.25]], "relaxed_in": "r²SCAN+rVV10", "starting_structure": "a calculated one from the Alexandria database"}, "values": {"filled_shells": {"U 6d": {"electrons_per_atom": 2.5, "centre_eV": null, "lower_mark_eV": null, "upper_mark_eV": -1.4}, "U 5f": {"electrons_per_atom": 2.8, "centre_eV": -1.16, "lower_mark_eV": -3.0, "upper_mark_eV": -0.3}, "Se 4p": {"electrons_per_atom": 4.2, "centre_eV": -2.17, "lower_mark_eV": -4.3, "upper_mark_eV": -0.8}, "Cl 3p": {"electrons_per_atom": 5.2, "centre_eV": -4.06, "lower_mark_eV": -4.9, "upper_mark_eV": -2.1}}, "states_at_the_fermi_level_per_eV_per_atom": 0.35, "mean_states_per_eV_per_atom_in_ranges_from_the_fermi_level": {"−1.5 to 0 eV": 0.88, "−0.3 to 0 eV": 0.33, "0 to 0.3 eV": 0.45, "0 to 1.5 eV": 1.44}, "shares_at_the_fermi_level_percent": {"U 5f": 61, "Se 4p": 29, "U 6d": 4, "Cl 3p": 2, "the rest": 3}, "states_at_the_fermi_level_per_eV_per_atom_of_its_element": {"U 6d": 0.064, "U 5f": 0.87, "Se 4p": 0.21, "Cl 3p": 0.032}}, "ground_state": {"method": "r²SCAN+rVV10", "program": "our DFT code", "energy_above_hull_meV_per_atom": 126, "magnetic_order": "antiferromagnetic", "kind_of_order_is_decided_in_this_method": false}, "notes_on_the_results": {"notes": ["Part of U 6d lies far down, among the s bands, which pull its lower mark down to −13.0 eV, and can pull its centre too, which comes out at −4.68 eV, so neither is given as a value.", "Within 1.5 eV of the Fermi level the density of states, per eV and atom and averaged over about 0.1 eV, is highest (4.33) at +1.35 eV. Within 1.5 eV of the Fermi level it is lowest (0.33) at −0.20 eV.", "The remaining notes are on the crystal's structure and ground state.", "The magnetic order is undecided, since the lowest states are too close to rank with confidence."]}, "run_times": {"this_property": ["Our DFT code, r²SCAN+rVV10 single point with density of states (16 atoms, 108 k-points, 816-point k-mesh for the density of states, spin-polarised): 58 s on 16 vCPUs (AMD EPYC)."]}}